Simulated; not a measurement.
{"formula": "YTi2", "space_group": "Cmcm", "property": "magnetic moments under pressure", "method": {"name": "r²SCAN, from cells of slightly less and more volume with the shape and atoms relaxed, at 0 K", "program": "dft", "known_error": "In our tests of r²SCAN on three strongly magnetic metals, the net moment's fall with pressure was within 12% of the measured one in two of them, but three times too small in YFe₂, and in 29 crystals whose d ln m/d ln V was 1 or more, another meta-GGA found no magnetic order in half, and typically differed by a factor of two in the rest."}, "notes": ["The remaining notes are on the crystal's structure and ground state.", "r²SCAN can give a metal moments that are too large, or that the real one lacks, and can choose the wrong order."], "values": {"log_moment_slope_with_log_volume": 3.62, "hydrostatic_bulk_modulus_GPa": 62.7}, "structure": {"cell": {"a": 10.768, "b": 5.184, "c": 4.85}, "sites": [["Y", "4c", 0, 0.2286, 0.25], ["Ti", "8g", 0.1976, 0.6914, 0.25]], "relaxed_in": "r²SCAN", "starting_structure": "a calculated one from the Open Quantum Materials Database"}, "ground_state": {"method": "r²SCAN", "program": "dft", "energy_above_hull_meV_per_atom": 144, "magnetic_order": "antiferromagnetic"}, "notes_on_the_results": {"notes": ["With 2% less and more volume (steps of 0.02 in ln V), and the shape and atoms relaxed, in the same magnetic order, the pressure changes by +1.30 and −1.21 GPa, which is a bulk modulus of 62.7 GPa. Each 1% of volume changes a by 0.36%, b by 0.33% and c by 0.32%.", "The integral of the spin density's size, which is 0.77 μB per atom, changes by −7.34% when squeezed and by +7.12% when stretched, so d ln m/d ln V is 3.62."]}, "run_times": {"this_property": ["r²SCAN relaxation in a fixed cell, 6 runs (6 atoms, 640 k-points, spin-polarised): from 13 s (2 steps) to 65 s (3 steps) on 16 vCPUs, summing to 2.8 min."]}}